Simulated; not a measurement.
{"material": "amorphous Zr₅₈Ti₃₀Si₁₂ oxide", "nominal_atomic_percent": {"O": 66.67, "Si": 4.0, "Ti": 10.0, "Zr": 19.33}, "how_its_cells_were_made": "The learned potential PET-MAD-S 1.6 cooled 6 melts of about 100 atoms (starting temperature 3400 to 4000 K) at 76 to 89 K/ps, with its pressure corrected to DFT's, to 45% of their starting temperature, and then to 300 K in a few ps. VASP, in r²SCAN+rVV10 without spin, then relaxed each glass's atoms and volume at 0 K. Springs kept the hot anions from pairing. So fast a quench leaves more disorder than a real glass has, and the composition may really crystallise or unmix.", "cell": "Number 1 of 6. One cell's values scatter about the glass's.", "atoms_in_the_cell": {"O": 66, "Si": 4, "Ti": 10, "Zr": 19}, "structure": {"method": "A learned potential's quench, last relaxed in r²SCAN+rVV10 by our DFT code.", "cubic_cell_side_angstrom": 10.557, "positions_angstrom": {"O": [[6.66, 4.05, 8.74], [9.48, 4.31, 7.86], [10.44, 8.99, 3.36], [1.51, 5.55, 1.11], [1.68, 5.61, 6.86], [4.59, 5.91, 6.26], [6.86, 4.72, 3.42], [8.87, 2.35, 10.01], [4.27, 4.8, 8.69], [0.43, 5.68, 9.32], [8.48, 7.39, 6.81], [6.09, 7.2, 4.64], [4.55, 0.37, 9.76], [7.41, 0.73, 4.64], [5.18, 6.14, 0.16], [2.48, 0.32, 7.59], [5.36, 10.54, 1.64], [9.73, 5.42, 5.61], [5.42, 2.45, 0.23], [4.61, 8.05, 2.2], [10.01, 7.72, 0.94], [7.42, 2.26, 2.13], [6.97, 4.55, 0.6], [9.43, 10.39, 6.63], [0.5, 8.07, 5.95], [1.32, 6.57, 3.83], [3.57, 1.0, 5.19], [1.5, 3.94, 3.31], [3.68, 3.81, 5.36], [2.24, 7.96, 1.38], [4.46, 8.54, 10.07], [7.2, 0.49, 10.37], [7.12, 1.27, 7.32], [3.94, 5.43, 3.27], [3.11, 7.77, 5.14], [1.69, 1.56, 3.34], [9.64, 1.34, 3.49], [4.63, 2.29, 7.2], [8.09, 9.88, 2.1], [3.58, 4.23, 0.59], [9.17, 2.79, 5.64], [2.81, 6.52, 9.83], [2.69, 9.71, 3.29], [4.38, 2.71, 2.79], [6.1, 7.34, 7.95], [1.31, 2.85, 0.14], [2.72, 0.97, 1.03], [5.08, 9.91, 7.22], [6.03, 2.88, 5.08], [8.32, 6.45, 9.18], [1.18, 10.33, 5.2], [2.22, 3.04, 8.21], [2.07, 9.65, 9.96], [5.38, 9.64, 4.73], [3.51, 8.04, 7.8], [1.25, 2.53, 5.77], [7.97, 9.14, 8.72], [0.01, 0.52, 8.79], [9.27, 5.07, 1.05], [9.07, 6.47, 3.23], [7.38, 4.78, 6.2], [7.24, 7.37, 1.91], [8.08, 8.61, 4.24], [0.36, 8.16, 8.46], [0.02, 0.43, 0.94], [9.57, 3.82, 3.36]], "Si": [[7.7, 7.62, 8.26], [8.92, 4.2, 6.37], [5.68, 0.86, 0.26], [2.39, 0.41, 4.25]], "Ti": [[5.4, 4.18, 10.2], [1.42, 8.34, 4.35], [3.79, 9.77, 8.56], [1.16, 0.89, 10.29], [9.05, 8.28, 2.31], [4.91, 3.93, 3.89], [0.34, 2.67, 4.22], [4.53, 6.98, 9.13], [2.78, 2.12, 6.8], [7.66, 5.58, 1.95]], "Zr": [[1.03, 7.52, 10.31], [7.83, 2.7, 3.97], [2.78, 5.67, 5.21], [10.51, 6.4, 7.39], [8.67, 1.15, 1.18], [2.13, 4.5, 9.56], [9.21, 10.26, 4.64], [8.4, 0.54, 8.51], [0.71, 9.8, 7.28], [2.59, 2.81, 1.81], [3.56, 6.35, 1.46], [6.19, 8.96, 3.02], [4.86, 8.07, 6.09], [5.44, 4.17, 7.02], [8.57, 4.42, 9.74], [3.44, 9.59, 1.17], [7.93, 6.62, 4.99], [0.16, 5.34, 2.56], [5.69, 0.86, 5.89]]}}, "density": {"method": "The volume that VASP's r²SCAN+rVV10 gave after the learned potential's quench.", "known_error": "It was 4% from the measured density (root mean square) in 45 oxide glasses and dense films.", "g_per_cm3": 4.77}, "thermal_conductivity": {"method": "Calculated by the harmonic theory of Allen and Feldman, in r²SCAN+rVV10 without spin, by our plane-wave PAW DFT code. That relaxed the cell's atoms again at its volume, to 0.003 eV/Å, and found its force constants by perturbation theory, at 500 eV and Γ. They were interpolated to 4×4×4 wavevectors, with the long-ranged forces of the Born charges. A mode's diffusivity sums its couplings to the others by the heat flux, and we gave that sum's delta function a Gaussian's standard deviation of 1.2 meV, which is four spacings of the lower half of the modes. The modes have Bose–Einstein statistics, and the structure is frozen at every temperature. Anharmonicity, the long free paths of sound waves, any electrons' heat and a film's interfaces are left out.", "known_error": "It usually reads low, and it failed its check on films. For about 55 bulk oxide glasses at room temperature, it gave a median 0.8 of the measured value, and 0.65 to 1.1 for eight in ten. About a quarter of those were measured as diffusivities, which we multiplied by our own heat capacities. For 19 oxide and nitride films the median was 0.8 too, but that range was 0.5 to 1.6, and it predicted the changes between one laboratory's films no better than assuming none. In–Zn and In–Ga–Zn oxides read 0.45 to 0.75, and no oxide of Hf or Zr could be checked. Other temperatures are nearly unchecked, and the cold values can be much lower still, as Si₃N₄'s was at 100 K.", "at_300_k_w_per_m_k": 1.03, "along_x_y_and_z_at_300_k_w_per_m_k": [1.0, 1.13, 0.971], "by_temperature_w_per_m_k": {"100 K": 0.469, "150 K": 0.684, "200 K": 0.841, "250 K": 0.953, "300 K": 1.03, "400 K": 1.13, "500 K": 1.19, "600 K": 1.23}}, "dielectric_response": {"method": "Perturbation theory in r²SCAN+rVV10 by our DFT code, on a shifted 2×2×2 mesh, with the ions' part from the harmonic modes at Γ. One soft mode can dominate that part in a cell.", "known_error": "These weren't themselves checked against measurements. In 356 oxide cells both constants were a median 2% above those of a method in VASP, whose static constant erred by about 25% against measured oxides. That one was 1.6 to 1.8 times too high for five of nine films with much La or Zr, and only 0.4 to 0.6 of the four highest measured constants, those of Nb₂O₅, SrTa₂O₆, LaLuO₃ and a bismuth borate.", "electronic_dielectric_constant": 4.7, "static_dielectric_constant": 21.0, "mean_born_charges_e": {"O": -2.48, "Si": 3.78, "Ti": 4.9, "Zr": 5.25}}, "run_times": ["r²SCAN+rVV10 relaxation, perturbation theory with a field and Allen–Feldman sums in our DFT code (99 atoms): 365 s on 16 vCPUs (AMD EPYC)."]}